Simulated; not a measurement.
{"formula": "CaLa3Y2Te6", "space_group": "C2/m", "property": "orbital make-up of the electronic states", "method": {"name": "r²SCAN+rVV10, with Löwdin's projections of the states", "program": "our DFT code", "known_error": "In our tests on 61 crystals, our DFT code and VASP agreed within 0.05 eV on a centre and 1 point on a share nine times in ten, but another choice of orbitals often changes a share by 10 to 60% of itself, and typically moves a centre by 0.1 eV, or by 0.3 for an early metal's d and 0.7 for a metal's p."}, "notes": ["Our DFT code projects the states on free atoms' orbitals, made orthogonal by Löwdin's method, and our own script averages over energy, so counts and shares are approximate.", "A shell's centre is the mean energy of the middle 80% of its filled states, over all its element's atoms, and its marks are the means around their 10% and 90% points. Its count includes its share of the bonds, so a formally empty shell has one too.", "Energies are from the Fermi level, and states are counted down to −12 eV, or −17 for La 5d, Y 4d, Te 5s and Te 5p. A shell may have gaps between its marks, so its centre is a mean and needn't be a level. Weight in a distant band can pull a mark far out, and the centre too.", "Densities of states are of both spins, and are converged to about 5%, except beside narrow peaks and in dips. Those at the Fermi level are averaged over about 0.1 eV, so beside a steep edge they take in its tail.", "The rest of the states lies in shells that aren't named, such as most elements' outer s, or in no orbital, as between the atoms. Most metals' empty p shells aren't projected on, so their neighbours' counts and shares take in part of that weight.", "The empty d shell of Ca is projected on for the shares, and not for the counts.", "The d shells of Ca, La and Y are wide enough to take in part of the neighbours' states, so their weight in the filled states and at the Fermi level can be too high.", "The f shell of La is empty in the free atom, so its count is mixed in from other states, and its weight in the filled states and at the Fermi level depends much on the projection.", "These states are calculated without spin–orbit coupling, which would split Te 5p."], "values": {"filled_shells": {"La 5d": {"electrons_per_atom": 2.3, "centre_eV": null, "lower_mark_eV": null, "upper_mark_eV": -0.2}, "La 4f": {"electrons_per_atom": 0.2, "centre_eV": -2.06, "lower_mark_eV": -4.4, "upper_mark_eV": -0.1}, "Y 4d": {"electrons_per_atom": 2.2, "centre_eV": null, "lower_mark_eV": null, "upper_mark_eV": -0.3}, "Te 5s": {"electrons_per_atom": 1.6, "centre_eV": -12.49, "lower_mark_eV": -12.8, "upper_mark_eV": -12.2}, "Te 5p": {"electrons_per_atom": 4.6, "centre_eV": -4.19, "lower_mark_eV": -5.3, "upper_mark_eV": -3.3}}, "states_at_the_fermi_level_per_eV_per_atom": 0.6, "mean_states_per_eV_per_atom_in_ranges_from_the_fermi_level": {"−1.5 to 0 eV": 0.28, "−0.3 to 0 eV": 0.46, "0 to 0.3 eV": 0.64, "0 to 1.5 eV": 2.18}, "shares_at_the_fermi_level_percent": {"La 5d": 48, "Y 4d": 24, "La 4f": 10, "Te 5p": 7, "Ca 3d": 4, "the rest": 7}, "states_at_the_fermi_level_per_eV_per_atom_of_its_element": {"Ca 3d": 0.3, "La 5d": 1.15, "La 4f": 0.23, "Y 4d": 0.88, "Te 5s": 0.005, "Te 5p": 0.079}}, "structure": {"cell": {"a": 19.559, "b": 4.451, "c": 8.994, "beta": 104.07}, "sites": [["Ca", "2a", 0, 0, 0], ["La", "2c", 0, 0, 0.5], ["La", "4i", 0.3332, 0, 0.1695], ["Y", "4i", 0.3308, 0, 0.6617], ["Te", "4i", 0.1635, 0, 0.0931], ["Te", "4i", 0.1693, 0, 0.5739], ["Te", "4i", 0.4951, 0, 0.7569]], "relaxed_in": "r²SCAN+rVV10", "starting_structure": "a calculated one from the Alexandria database"}, "ground_state": {"method": "r²SCAN+rVV10", "program": "our DFT code", "energy_above_hull_meV_per_atom": 22, "magnetic_order": "none"}, "notes_on_the_results": {"notes": ["Part of La 5d lies far down, among the s bands, which pull its lower mark down to −8.7 eV, and can pull its centre too, which comes out at −3.10 eV, so neither is given as a value.", "Part of Y 4d lies far down, among the s bands, which pull its lower mark down to −8.9 eV, and can pull its centre too, which comes out at −3.24 eV, so neither is given as a value.", "Within 1.5 eV of the Fermi level the density of states, per eV and atom and averaged over about 0.1 eV, is highest (6.82) at +1.40 eV. Within 1.5 eV of the Fermi level it is lowest (0.046) at the lower end of that range."]}, "run_times": {"this_property": ["Our DFT code, r²SCAN+rVV10 single point with density of states, 2 runs (12 atoms, 256 k-points, 1,800-point k-mesh for the density of states): 86 s to 1.9 min each on 16 vCPUs (AMD EPYC).", "Of these, the runs added for the analysis of the shells (methods run: r²SCAN+rVV10) used 23 vCPU-minutes.", "Of these, the runs added for the analysis of the Fermi level (methods run: r²SCAN+rVV10) used 31 vCPU-minutes.", "A calculation may also rest on runs that weren't added for it."]}}